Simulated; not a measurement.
{"formula": "C8H4O4Sn", "space_group": "C2", "property": "surface energy and band edges", "of": {"face": "(0 0 1)", "termination": "H, with H at 0.37 Å and C at 0.70 Å beneath it as cut"}, "method": {"name": "r²SCAN+rVV10 on a slab, with HSE06 for the band edges that are marked so", "program": "dft", "known_error": "In our tests on ten faces, ionisation energies were on average 0.4 eV off in HSE06 and 0.8 in r²SCAN, and up to 1.1 and 1.7 too low (MgO), and seven faces' affinities 0.3 and 0.4 eV off on average, and up to 0.9 and 1.2; the surface energy is untested."}, "notes": ["Layers, chains or molecules can stay where the learned potential left them, with forces under the limit, so the outer atoms' moves are unsure.", "The cut breaks no bond between nearest neighbours.", "The slab is bare and stoichiometric. A learned potential (PET-OMat) chose its cut and starting positions, from which r²SCAN+rVV10 relaxed it, with its middle held. A reconstruction may have been missed.", "The values leave out spin–orbit coupling.", "The remaining notes are on the crystal's structure and ground state.", "The gap in r²SCAN+rVV10 is typically 20 to 30% too narrow, by our tests."], "structure": {"cell": {"a": 14.114, "b": 4.783, "c": 12.671, "beta": 118.56}, "sites": [["Sn", "4c", 0.1362, -0.0147, 0.045], ["H", "4c", 0.0849, 0.0389, 0.6417], ["H", "4c", 0.0999, 0.2273, 0.473], ["H", "4c", 0.2079, 0.6442, 0.296], ["H", "4c", 0.247, 0.0349, 0.4395], ["C", "4c", 0.0199, 0.3993, 0.1557], ["C", "4c", 0.02, 0.9506, 0.6536], ["C", "4c", 0.0401, 0.6277, 0.244], ["C", "4c", 0.0428, 0.739, 0.7377], ["C", "4c", 0.0839, 0.057, 0.4101], ["C", "4c", 0.1445, 0.7332, 0.3102], ["C", "4c", 0.1572, 0.6424, 0.8043], ["C", "4c", 0.1663, 0.9492, 0.3916], ["O", "4c", 0.0736, 0.2927, 0.8946], ["O", "4c", 0.0969, 0.3326, 0.1366], ["O", "4c", 0.1935, 0.4832, 0.7549], ["O", "4c", 0.2189, 0.742, 0.9101]], "relaxed_in": "r²SCAN+rVV10", "starting_structure": "a measured one from the Crystallography Open Database", "slab": {"atoms": 68, "thickness_A": 22.3, "surface_cell": {"a": 4.78, "b": 7.45, "gamma": 108.7}}}, "values": {"surface_energy_J_per_m2": 0.088, "cleavage_energy_meV_per_A2": 11.0, "ionisation_energy_eV": 5.2, "electron_affinity_eV": 2.57, "ionisation_energy_hse06_eV": 5.62, "electron_affinity_hse06_eV": 2.2, "gap_at_face_eV": 2.63, "tensile_surface_stress_averaged_over_directions_N_per_m": 0.1, "outer_atoms_move_out_from_slab_middle_A": {"H": 0.08}}, "ground_state": {"method": "r²SCAN+rVV10", "program": "dft", "energy_above_hull_meV_per_atom": 233, "magnetic_order": "none"}, "run_times": {"this_property": ["The learned potential PET-OMat, first guess at the structure, which DFT may not use (34 atoms): 17 s on 4 vCPUs (AMD EPYC).", "The learned potential PET-OMat, screening and relaxations of candidate slabs, 4 runs: from 2.9 min (at most 128 atoms, 1 face) to 12 min (at most 200 atoms, 3 faces) on 16 vCPUs, summing to 30 min.", "r²SCAN+rVV10 relaxation in a fixed cell, 6 runs (cell with vacuum): from 12 s (34 atoms, 16 k-points, 7 steps) to 58 s (68 atoms, 8 k-points, 18 steps) on 16 vCPUs (AMD EPYC), summing to 3.8 min.", "r²SCAN+rVV10 single point, 11 runs: from 9 s (34 atoms, 15 k-points, cell with vacuum) to 57 s (102 atoms, 10 k-points, cell with vacuum) on 16 vCPUs, summing to 3.4 min.", "r²SCAN+rVV10 single point (34 atoms, 9 k-points, cell with vacuum): 25 s on 4 vCPUs (Intel Xeon).", "r²SCAN+rVV10 single point with band energies, 4 runs: from 9 s (34 atoms, 30 k-points, bands at 1 k-point) to 71 s (102 atoms, 10 k-points, bands at 18 k-points, cell with vacuum) on 16 vCPUs (AMD EPYC), summing to 3.1 min.", "r²SCAN+rVV10 single point with band energies (34 atoms, 24 k-points, bands at 1 k-point): 31 s on 4 vCPUs (Intel Xeon).", "HSE06 single point with band energies (34 atoms, 30 k-points, bands at 2 k-points): 59 s on 16 vCPUs (AMD EPYC).", "HSE06 single point, 3 runs (cell with vacuum): from 25 s (34 atoms, 9 k-points) to 85 s (68 atoms, 9 k-points) on 16 vCPUs (AMD EPYC), summing to 3.0 min.", "Together these used 12 vCPU-hours.", "These runs were for 3 cuts of its faces together."]}}